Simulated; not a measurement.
{"formula": "La3InO6", "space_group": "Cmc2_1", "property": "point defect", "of": {"defect": "interstitial H"}, "method": {"name": "HSE06 supercell at one k-point, with the atoms held where r²SCAN left them after a search in PBEsol, and corrected for its size", "program": "VASP 6.6.1, with our DFT code for the band gap and the permittivities, and pydefect 0.10.1 for the correction", "known_error": "Hydrogen's levels were 0.09 eV from measured ones on average in eight semiconductors, though in wide gaps it came out deep where a shallow state is also seen."}, "notes": ["Charges from +1 to −1 were calculated, in a supercell of 60 atoms whose images lie 9.6 Å apart. There, at one mean-value k-point, away from Γ, VASP relaxed eleven defect structures with PBEsol, and then, with r²SCAN, the best at each charge that the defect held. A relaxation stops, often at its first step in the second functional, once it is predicted to gain under 4 meV more in the first or 8 meV in the second, and that gain is counted. One that runs out of steps may have up to 50 meV left. The size correction (after Kumagai and Oba) uses a static permittivity of 17.3 to 18.4 by axis.", "Only its likeliest places were calculated, so a lower one may have been missed. Only the nearest neighbours are listed, so longer bonds may be left out.", "The remaining notes are on the crystal's structure and ground state.", "The gap in r²SCAN is typically 20 to 30% too narrow, by our tests."], "caution": "Some of these results are doubtful; see the notes after them.", "structure": {"cell": {"a": 9.466, "b": 11.902, "c": 5.842}, "sites": [["La", "4a", 0, 0.1034, 0], ["La", "8b", 0.1958, 0.3934, 0.0432], ["In", "4a", 0, 0.314, 0.5678], ["O", "4a", 0, 0.2823, 0.2256], ["O", "4a", 0, 0.4681, 0.734], ["O", "8b", 0.1594, 0.0135, 0.2732], ["O", "8b", 0.1595, 0.2365, 0.7569]], "relaxed_in": "r²SCAN", "starting_structure": "a calculated one from the Alexandria database"}, "values": {"host_band_gap_eV": 4.28, "stable_charges": [1, -1], "transition_levels": [{"charges": "+1/-1", "above_valence_band_eV": 3.31, "below_conduction_band_eV": 0.96}]}, "ground_state": {"method": "r²SCAN", "program": "our DFT code", "energy_above_hull_meV_per_atom": 29, "magnetic_order": "none"}, "notes_on_the_results": {"notes": ["VASP then ran HSE06 on four of the defect's structures and on the perfect cell, with the atoms held. Those are the states that were stable in r²SCAN or might become so, and the hybrid hasn't tested any other charge. The valence-band top is the perfect cell's highest level, moved by r²SCAN's step from its k-point to the true top, and the gap of 4.3 eV is HSE06's by our DFT code.", "As the Fermi level rises through the gap, the defect's charge goes from +1 to −1. (+1/−1) lies 3.31 eV above the valence-band top and 0.96 eV below the conduction-band bottom. It takes more than one electron at once (negative U), and there the charge 0 lies 0.70 eV higher.", "Counting from the valence-band top, the study from r²SCAN's energies, in the same gap, has (+1/−1) at 3.15 eV.", "At a charge of +1, it has 2 O at 1.17 to 1.25 Å. At a charge of −1, it has 1 In at 1.83 Å and 2 La at 2.39 to 2.45 Å.", "HSE06 often makes so wide a gap too narrow, by a few tenths of an eV or, in the widest, by over 2 eV, so levels may lie further from one edge or both than is given, and one just inside the true gap may be missed."]}, "run_times": {"this_property": ["Our DFT code, r²SCAN single point (20 atoms, 32 k-points): 20 s on 4 vCPUs (Intel Xeon Platinum 8488C).", "Our DFT code, HSE06 single point with band energies (20 atoms, 16 k-points, bands at 2 k-points): 47 s on 16 vCPUs (AMD EPYC 9R45).", "Our DFT code, r²SCAN single point with band energies (20 atoms, 54 k-points, bands at 4 k-points): 64 s on 4 vCPUs (AMD EPYC 7R43).", "Our DFT code, r²SCAN DFPT Γ-point phonons, permittivity and Born charges with their ground state (20 atoms, 32 k-points, further k-points of its own for the field's response): 1.7 min on 16 vCPUs (AMD EPYC).", "pydefect, finite-size charge corrections, 21 runs: 2 to 5 s each on 4 vCPUs, summing to 70 s.", "Its runs, timed or not, include those on the perfect crystal, and the semilocal search for the defect's structures."]}}